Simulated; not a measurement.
{"formula": "Nb0.25Al0.75B2", "space_group": "P6/mmm", "property": "random alloy", "of": {"alloy": "Nb1-xAlxB2", "x": 0.75}, "method": {"name": "r²SCAN on a special quasirandom cell of 60 atoms, at 0 K and without the entropy of mixing", "program": "The DFT code, and icet 4.0 for the arrangement", "known_error": "We have no test on such alloys, and in our tests on eight alloys of two metals, the mixing energy missed the measured or fitted one by 17 meV per atom on average, and by 48 in Cu–Au."}, "notes": ["Neither end member was found to have moments, and the cell was calculated without spin.", "The distances are means over each shared site's 12 nearest atoms.", "The formation energy is relative to fcc Al, bcc Nb and α-rhombohedral B.", "Our list of phases has no other structure of this formula, so none was compared."], "structure": {"cell": {"a": 2.998, "c": 3.34}, "sites": [[{"Nb": 0.25, "Al": 0.75}, "1a", 0, 0, 0], ["B", "2d", "1/3", "2/3", 0.5]], "relaxed_in": "r²SCAN", "starting_structure": "one between the relaxed NbB2 and AlB2, both begun in the structure of NbB2, which is a calculated one from the Materials Project"}, "values": {"mixing_energy_meV_per_atom": 17.6, "interaction_parameter_eV_per_shared_site": 0.282, "formation_energy_eV_per_atom": -0.204, "density_g_per_cm3": 4.16, "volume_Å3_per_atom": 8.67, "volume_above_vegards_law_percent": 0.3, "mean_nearest_neighbour_distances_Å": {"Nb–B": 2.44, "Al–B": 2.4}}, "ground_state": {"method": "r²SCAN", "program": "dft", "energy_above_hull_meV_per_atom": 43}, "notes_on_the_results": {"notes": ["Among measured and predicted phases the hull is of Al23B50 (P-1), Nb5B12 (R-3m) and Al, and lies 25 meV per atom below the end members in this structure, from which the mixing energy is taken.", "The mixing energy takes the end members on the cell's own k-points, and would be 17.2 meV per atom with them on their usual meshes. In our tests on small cells of metals, the k-points left errors of up to 4 meV per atom in the mixing energy.", "The structure is the supercell's average, in NbB2's symmetry, and the atoms lie up to 0.11 Å from its sites. A learned potential took the relaxation's first steps, and DFT finished it."]}, "run_times": {"this_property": ["r²SCAN single point, 10 runs (3 atoms): from 2 s (11×11×11 k-mesh, light settings) to 16 s (4,320 k-points) on 4 vCPUs (AMD EPYC), summing to 65 s.", "r²SCAN single point (60 atoms, 6×6×6 k-mesh): 2.2 min on 16 vCPUs (AMD EPYC).", "r²SCAN relaxation, 6 runs (3 atoms): from 4 s (1,584 k-points, 6 steps) to 13 s (9,680 k-points, 7 steps) on 4 vCPUs (AMD EPYC), summing to 46 s.", "r²SCAN relaxation (60 atoms, 96 k-points, 5 steps): 78 s on 16 vCPUs (AMD EPYC).", "r²SCAN single point with band energies, 2 runs (3 atoms, 2,028 k-points): 6 s (bands at 540 k-points) and 8 s (bands at 580 k-points) on 4 vCPUs (AMD EPYC).", "The learned potential PET-MAD, first guess at the structure, which DFT may not use (3 atoms): 11 s on 4 vCPUs (Intel Xeon).", "The learned potential PET-MAD, relaxations of the shaken end members, with the choice of their supercell (60 atoms): 23 s on 4 vCPUs (Intel Xeon).", "icet and the learned potential PET-MAD, search for a special quasirandom structure, and its relaxation to start DFT from (60 atoms): 23 s on 4 vCPUs (Intel Xeon).", "Together these used 68 vCPU-minutes.", "Its runs, timed or not, include those on its pure end members."]}}